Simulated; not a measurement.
{"series": "Guests in Mo, on the host's site", "what_changes": "the guest", "about": "These values are gathered from the members' own records, and the series may have further members that aren't given here. A pair of members is compared in the methods that have both. The methods disagree on it if two put it in opposite orders, each by more than any stated margin, and it's otherwise too close to tell if one is within that margin. Signs are counted likewise. A percentage is null where the mean size is within the margin. Agreement between methods doesn't show that they're right.", "quantities": [{"quantity": "the solution energy from the guest's element, with the replaced atom going to its own pure element, in eV", "methods_and_checks": ["Calculated in the DFT code at 0 K, at r²SCAN's structures, which began from a learned potential's search. The other methods are single points. These solution energies haven't been checked against measurements."], "members": [{"member": "Li", "r²SCAN": 1.27, "PBEsol": 1.14, "RPBE": 1.1, "optB86b-vdW": 1.11}, {"member": "Be", "PBEsol": 0.56, "RPBE": 0.57, "optB86b-vdW": 0.57}, {"member": "Na", "r²SCAN": 3.27, "PBEsol": 3.24, "RPBE": 3.25, "optB86b-vdW": 3.08}, {"member": "Al", "r²SCAN": -0.64, "PBEsol": -0.61, "RPBE": -0.56, "optB86b-vdW": -0.59}, {"member": "Si", "r²SCAN": -0.52, "PBEsol": -0.77, "RPBE": -0.48, "optB86b-vdW": -0.57}, {"member": "K", "r²SCAN": 6.61, "PBEsol": 6.18, "RPBE": 6.57, "optB86b-vdW": 5.98}, {"member": "Ca", "r²SCAN": 2.82, "PBEsol": 2.55, "RPBE": 2.78, "optB86b-vdW": 2.38}, {"member": "Sc", "r²SCAN": -0.1, "PBEsol": -0.17, "RPBE": -0.04, "optB86b-vdW": -0.23}, {"member": "Ti", "r²SCAN": -0.91, "PBEsol": -0.92, "RPBE": -0.83, "optB86b-vdW": -0.91}, {"member": "Fe", "r²SCAN": 0.61, "PBEsol": 0.64, "RPBE": 0.56, "optB86b-vdW": 0.61}, {"member": "Ni", "r²SCAN": 0.99, "PBEsol": 0.82, "RPBE": 0.8, "optB86b-vdW": 0.78}, {"member": "Cu", "r²SCAN": 1.16, "PBEsol": 1.06, "RPBE": 1.05, "optB86b-vdW": 1.03}, {"member": "Y", "r²SCAN": 1.6, "PBEsol": 1.39, "RPBE": 1.52, "optB86b-vdW": 1.3}, {"member": "Nb", "r²SCAN": -0.4, "PBEsol": -0.37, "RPBE": -0.37, "optB86b-vdW": -0.37}, {"member": "Ru", "r²SCAN": 0.62, "PBEsol": 0.63, "RPBE": 0.59, "optB86b-vdW": 0.59}, {"member": "Rh", "r²SCAN": 0.59, "PBEsol": 0.52, "RPBE": 0.52, "optB86b-vdW": 0.49}, {"member": "Ag", "r²SCAN": 2.06, "PBEsol": 1.83, "RPBE": 1.97, "optB86b-vdW": 1.83}, {"member": "Cd", "r²SCAN": 1.67, "PBEsol": 1.56, "RPBE": 1.74, "optB86b-vdW": 1.56}, {"member": "Sb", "r²SCAN": 0.7, "PBEsol": 0.55, "RPBE": 0.81, "optB86b-vdW": 0.69}, {"member": "La", "r²SCAN": 3.17, "PBEsol": 2.73, "RPBE": 3.0, "optB86b-vdW": 2.75}, {"member": "Hf", "r²SCAN": -0.4, "PBEsol": -0.41, "RPBE": -0.32, "optB86b-vdW": -0.43}, {"member": "W", "r²SCAN": 0.0, "PBEsol": -0.01, "RPBE": -0.01, "optB86b-vdW": -0.01}, {"member": "Os", "r²SCAN": 0.51, "PBEsol": 0.56, "RPBE": 0.52, "optB86b-vdW": 0.51}, {"member": "Ir", "r²SCAN": 0.33, "PBEsol": 0.34, "RPBE": 0.32, "optB86b-vdW": 0.28}, {"member": "Bi", "r²SCAN": 2.36, "PBEsol": 2.12, "RPBE": 2.4, "optB86b-vdW": 2.21}]}, {"quantity": "the migration barrier of the guest and a vacancy as a pair, along the easiest direction, in eV", "methods_and_checks": ["Calculated in the DFT code at 0 K, at r²SCAN's structures, which began from a learned potential's search. The other methods are single points. In metals, solutes' activation energies by vacancies were on average 6% off the measured ones, and their differences 74%. That misses our mark for the differences."], "members": [{"member": "Li", "r²SCAN": 1.35, "PBEsol": 1.24, "RPBE": 1.19, "optB86b-vdW": 1.19}, {"member": "Be", "r²SCAN": 1.28, "PBEsol": 1.14, "RPBE": 1.11, "optB86b-vdW": 1.09}, {"member": "Na", "r²SCAN": 1.39, "PBEsol": 1.3, "RPBE": 1.26, "optB86b-vdW": 1.24}, {"member": "Al", "r²SCAN": 1.48, "PBEsol": 1.35, "RPBE": 1.31, "optB86b-vdW": 1.3}, {"member": "Si", "r²SCAN": 1.37, "PBEsol": 1.22, "RPBE": 1.19, "optB86b-vdW": 1.19}, {"member": "K", "r²SCAN": 2.12, "PBEsol": 1.93, "RPBE": 1.9, "optB86b-vdW": 1.85}, {"member": "Ca", "r²SCAN": 1.64, "PBEsol": 1.53, "RPBE": 1.49, "optB86b-vdW": 1.46}, {"member": "Sc", "r²SCAN": 1.41, "PBEsol": 1.3, "RPBE": 1.26, "optB86b-vdW": 1.25}, {"member": "Ti", "r²SCAN": 1.43, "PBEsol": 1.33, "RPBE": 1.27, "optB86b-vdW": 1.28}, {"member": "Fe", "r²SCAN": 1.31, "PBEsol": 1.06, "RPBE": 1.09, "optB86b-vdW": 1.03}, {"member": "Ni", "r²SCAN": 1.23, "PBEsol": 1.07, "RPBE": 1.08, "optB86b-vdW": 1.04}, {"member": "Cu", "r²SCAN": 1.35, "PBEsol": 1.2, "RPBE": 1.21, "optB86b-vdW": 1.17}, {"member": "Y", "r²SCAN": 1.71, "PBEsol": 1.58, "RPBE": 1.54, "optB86b-vdW": 1.52}, {"member": "Nb", "r²SCAN": 1.36, "PBEsol": 1.26, "RPBE": 1.21, "optB86b-vdW": 1.21}, {"member": "Mo (the host's own)", "r²SCAN": 1.35, "PBEsol": 1.23, "RPBE": 1.19, "optB86b-vdW": 1.18}, {"member": "Ru", "r²SCAN": 1.28, "PBEsol": 1.14, "RPBE": 1.12, "optB86b-vdW": 1.09}, {"member": "Rh", "r²SCAN": 1.33, "PBEsol": 1.17, "RPBE": 1.16, "optB86b-vdW": 1.13}, {"member": "Ag", "r²SCAN": 1.4, "PBEsol": 1.25, "RPBE": 1.21, "optB86b-vdW": 1.2}, {"member": "Cd", "r²SCAN": 1.47, "PBEsol": 1.37, "RPBE": 1.33, "optB86b-vdW": 1.32}, {"member": "Sb", "r²SCAN": 1.87, "PBEsol": 1.74, "RPBE": 1.68, "optB86b-vdW": 1.68}, {"member": "La", "r²SCAN": 2.47, "PBEsol": 2.24, "RPBE": 2.2, "optB86b-vdW": 2.18}, {"member": "Hf", "r²SCAN": 1.42, "PBEsol": 1.31, "RPBE": 1.27, "optB86b-vdW": 1.26}, {"member": "W", "r²SCAN": 1.64, "PBEsol": 1.47, "RPBE": 1.44, "optB86b-vdW": 1.42}, {"member": "Os", "r²SCAN": 1.43, "PBEsol": 1.23, "RPBE": 1.19, "optB86b-vdW": 1.16}, {"member": "Ir", "r²SCAN": 1.3, "PBEsol": 1.14, "RPBE": 1.13, "optB86b-vdW": 1.1}, {"member": "Bi", "r²SCAN": 1.98, "PBEsol": 1.85, "RPBE": 1.79, "optB86b-vdW": 1.79}], "agreement": {"margin": 0.05, "PBEsol against r²SCAN": {"on_each_member's_sign": {"agree": 26, "disagree": 0}, "on_each_pair's_order": {"agree": 245, "disagree": 0, "too_close_to_tell": 80}, "mean_difference": -0.143, "mean_absolute_difference_as_percent_of_the_mean_size": 9.4, "mean_absolute_difference_in_changes_between_members_as_percent_of_their_mean_size": 15.2}, "RPBE against r²SCAN": {"on_each_member's_sign": {"agree": 26, "disagree": 0}, "on_each_pair's_order": {"agree": 242, "disagree": 0, "too_close_to_tell": 83}, "mean_difference": -0.175, "mean_absolute_difference_as_percent_of_the_mean_size": 11.6, "mean_absolute_difference_in_changes_between_members_as_percent_of_their_mean_size": 12.2}, "optB86b-vdW against r²SCAN": {"on_each_member's_sign": {"agree": 26, "disagree": 0}, "on_each_pair's_order": {"agree": 246, "disagree": 0, "too_close_to_tell": 79}, "mean_difference": -0.194, "mean_absolute_difference_as_percent_of_the_mean_size": 12.8, "mean_absolute_difference_in_changes_between_members_as_percent_of_their_mean_size": 14.8}}}, {"quantity": "the activation energy with equilibrium vacancies, in eV", "methods_and_checks": ["Calculated in the DFT code at 0 K, at r²SCAN's structures, which began from a learned potential's search. The other methods are single points. In metals, solutes' activation energies by vacancies were on average 6% off the measured ones, and their differences 74%. That misses our mark for the differences."], "members": [{"member": "Li", "r²SCAN": 4.42, "PBEsol": 4.25, "RPBE": 3.97, "optB86b-vdW": 4.11}, {"member": "Be", "r²SCAN": 4.4, "PBEsol": 4.21, "RPBE": 3.95, "optB86b-vdW": 4.07}, {"member": "Na", "r²SCAN": 4.16, "PBEsol": 4.0, "RPBE": 3.71, "optB86b-vdW": 3.86}, {"member": "Al", "r²SCAN": 4.52, "PBEsol": 4.31, "RPBE": 4.04, "optB86b-vdW": 4.16}, {"member": "Si", "r²SCAN": 4.32, "PBEsol": 4.14, "RPBE": 3.86, "optB86b-vdW": 4.0}, {"member": "K", "r²SCAN": 3.91, "PBEsol": 3.83, "RPBE": 3.51, "optB86b-vdW": 3.69}, {"member": "Ca", "r²SCAN": 4.14, "PBEsol": 3.99, "RPBE": 3.7, "optB86b-vdW": 3.86}, {"member": "Sc", "r²SCAN": 4.42, "PBEsol": 4.22, "RPBE": 3.95, "optB86b-vdW": 4.08}, {"member": "Ti", "r²SCAN": 4.6, "PBEsol": 4.38, "RPBE": 4.11, "optB86b-vdW": 4.23}, {"member": "Fe", "r²SCAN": 4.35, "PBEsol": 3.99, "RPBE": 3.81, "optB86b-vdW": 3.88}, {"member": "Ni", "r²SCAN": 4.04, "PBEsol": 3.81, "RPBE": 3.6, "optB86b-vdW": 3.7}, {"member": "Cu", "r²SCAN": 4.22, "PBEsol": 4.0, "RPBE": 3.78, "optB86b-vdW": 3.88}, {"member": "Y", "r²SCAN": 4.18, "PBEsol": 4.01, "RPBE": 3.74, "optB86b-vdW": 3.87}, {"member": "Nb", "r²SCAN": 4.49, "PBEsol": 4.25, "RPBE": 4.01, "optB86b-vdW": 4.12}, {"member": "Mo (the host's own)", "r²SCAN": 4.46, "PBEsol": 4.21, "RPBE": 3.98, "optB86b-vdW": 4.08}, {"member": "Ru", "r²SCAN": 3.95, "PBEsol": 3.73, "RPBE": 3.51, "optB86b-vdW": 3.61}, {"member": "Rh", "r²SCAN": 3.88, "PBEsol": 3.67, "RPBE": 3.46, "optB86b-vdW": 3.56}, {"member": "Ag", "r²SCAN": 3.95, "PBEsol": 3.73, "RPBE": 3.48, "optB86b-vdW": 3.6}, {"member": "Cd", "r²SCAN": 4.04, "PBEsol": 3.87, "RPBE": 3.6, "optB86b-vdW": 3.74}, {"member": "Sb", "r²SCAN": 4.25, "PBEsol": 4.09, "RPBE": 3.81, "optB86b-vdW": 3.95}, {"member": "La", "r²SCAN": 4.03, "PBEsol": 3.91, "RPBE": 3.59, "optB86b-vdW": 3.75}, {"member": "Hf", "r²SCAN": 4.44, "PBEsol": 4.22, "RPBE": 3.96, "optB86b-vdW": 4.08}, {"member": "W", "r²SCAN": 4.75, "PBEsol": 4.45, "RPBE": 4.23, "optB86b-vdW": 4.32}, {"member": "Os", "r²SCAN": 4.12, "PBEsol": 3.84, "RPBE": 3.61, "optB86b-vdW": 3.7}, {"member": "Ir", "r²SCAN": 3.79, "PBEsol": 3.59, "RPBE": 3.37, "optB86b-vdW": 3.49}, {"member": "Bi", "r²SCAN": 4.03, "PBEsol": 3.88, "RPBE": 3.61, "optB86b-vdW": 3.75}], "agreement": {"margin": 0.05, "PBEsol against r²SCAN": {"on_each_member's_sign": {"agree": 26, "disagree": 0}, "on_each_pair's_order": {"agree": 274, "disagree": 2, "too_close_to_tell": 49}, "mean_difference": -0.203, "mean_absolute_difference_as_percent_of_the_mean_size": 4.8, "mean_absolute_difference_in_changes_between_members_as_percent_of_their_mean_size": 21.7}, "RPBE against r²SCAN": {"on_each_member's_sign": {"agree": 26, "disagree": 0}, "on_each_pair's_order": {"agree": 283, "disagree": 0, "too_close_to_tell": 42}, "mean_difference": -0.458, "mean_absolute_difference_as_percent_of_the_mean_size": 10.8, "mean_absolute_difference_in_changes_between_members_as_percent_of_their_mean_size": 12.7}, "optB86b-vdW against r²SCAN": {"on_each_member's_sign": {"agree": 26, "disagree": 0}, "on_each_pair's_order": {"agree": 272, "disagree": 1, "too_close_to_tell": 52}, "mean_difference": -0.335, "mean_absolute_difference_as_percent_of_the_mean_size": 7.9, "mean_absolute_difference_in_changes_between_members_as_percent_of_their_mean_size": 20.2}}}, {"quantity": "the binding energy of the lowest pair of the guest and a vacancy, positive where they attract, in eV", "methods_and_checks": ["Calculated in the DFT code at 0 K, at r²SCAN's structures, which began from a learned potential's search. The other methods are single points. In metals, solutes' activation energies by vacancies were on average 6% off the measured ones, and their differences 74%. That misses our mark for the differences."], "members": [{"member": "Li", "r²SCAN": 0.04, "PBEsol": -0.03, "RPBE": 0.01, "optB86b-vdW": -0.02}, {"member": "Be", "r²SCAN": -0.01, "PBEsol": -0.09, "RPBE": -0.05, "optB86b-vdW": -0.07}, {"member": "Na", "r²SCAN": 0.34, "PBEsol": 0.28, "RPBE": 0.33, "optB86b-vdW": 0.28}, {"member": "Al", "r²SCAN": 0.07, "PBEsol": 0.02, "RPBE": 0.06, "optB86b-vdW": 0.04}, {"member": "Si", "r²SCAN": 0.16, "PBEsol": 0.07, "RPBE": 0.12, "optB86b-vdW": 0.09}, {"member": "K", "r²SCAN": 1.32, "PBEsol": 1.08, "RPBE": 1.18, "optB86b-vdW": 1.06}, {"member": "Ca", "r²SCAN": 0.62, "PBEsol": 0.52, "RPBE": 0.59, "optB86b-vdW": 0.5}, {"member": "Sc", "r²SCAN": 0.1, "PBEsol": 0.06, "RPBE": 0.11, "optB86b-vdW": 0.06}, {"member": "Ti", "r²SCAN": -0.06, "PBEsol": -0.06, "RPBE": -0.06, "optB86b-vdW": -0.05}, {"member": "Fe", "r²SCAN": 0.07, "PBEsol": 0.05, "RPBE": 0.07, "optB86b-vdW": 0.05}, {"member": "Ni", "r²SCAN": 0.3, "PBEsol": 0.24, "RPBE": 0.27, "optB86b-vdW": 0.24}, {"member": "Cu", "r²SCAN": 0.24, "PBEsol": 0.18, "RPBE": 0.22, "optB86b-vdW": 0.18}, {"member": "Y", "PBEsol": 0.55, "RPBE": 0.6, "optB86b-vdW": 0.54}, {"member": "Nb", "r²SCAN": -0.02, "PBEsol": -0.01, "RPBE": -0.02, "optB86b-vdW": -0.01}, {"member": "Ru", "r²SCAN": 0.45, "PBEsol": 0.39, "RPBE": 0.4, "optB86b-vdW": 0.38}, {"member": "Rh", "r²SCAN": 0.56, "PBEsol": 0.48, "RPBE": 0.5, "optB86b-vdW": 0.47}, {"member": "Ag", "r²SCAN": 0.56, "PBEsol": 0.5, "RPBE": 0.53, "optB86b-vdW": 0.5}, {"member": "Cd", "r²SCAN": 0.54, "PBEsol": 0.48, "RPBE": 0.51, "optB86b-vdW": 0.48}, {"member": "Sb", "r²SCAN": 0.73, "PBEsol": 0.63, "RPBE": 0.66, "optB86b-vdW": 0.63}, {"member": "La", "r²SCAN": 1.55, "PBEsol": 1.31, "RPBE": 1.4, "optB86b-vdW": 1.33}, {"member": "Hf", "r²SCAN": 0.09, "PBEsol": 0.07, "RPBE": 0.1, "optB86b-vdW": 0.07}, {"member": "W", "r²SCAN": 0.0, "PBEsol": 0.0, "RPBE": 0.0, "optB86b-vdW": 0.0}, {"member": "Os", "r²SCAN": 0.42, "PBEsol": 0.37, "RPBE": 0.37, "optB86b-vdW": 0.35}, {"member": "Ir", "r²SCAN": 0.61, "PBEsol": 0.53, "RPBE": 0.54, "optB86b-vdW": 0.51}, {"member": "Bi", "r²SCAN": 1.06, "PBEsol": 0.95, "RPBE": 0.98, "optB86b-vdW": 0.94}]}]}